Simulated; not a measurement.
{"formula": "Na4(SeO4)2·3H2O", "space_group": "Fdd2", "property": "Bader charges", "method": {"name": "r²SCAN, with Bader's analysis of the density", "program": "our DFT code", "known_error": "In our tests on over 100 crystals, our DFT code's and VASP's mean charges of an element differed by 0.01 e in the median, and by about 0.3 e at most, in perchlorates, where our DFT code's match a calculation with all the electrons."}, "notes": ["Sites are numbered by element in the order of the structure's list, and are given only where an element's atoms differ by 0.05 e or more.", "A Bader charge is not an oxidation state: in a salt it's usually smaller, and in an alloy it also counts how the atoms share the space.", "Our own script averages the atoms' charges, and gives any maximum of the density on a bond between two like atoms of a non-metal or metalloid to those atoms.", "The remaining notes are on the crystal's structure and ground state.", "The gap in r²SCAN is typically 20 to 30% too narrow, by our tests."], "structure": {"cell": {"a": 8.61, "b": 35.125, "c": 6.745}, "sites": [["Na", "16b", 0.043, 0.2465, 0], ["Na", "16b", 0.0936, 0.3451, 0.8045], ["H", "16b", 0.0242, 0.0213, 0.4328], ["H", "16b", 0.0607, 0.1648, 0.7311], ["H", "16b", 0.0717, 0.1352, 0.8985], ["Se", "16b", 0.0109, 0.0619, 0.0634], ["O", "8a", 0, 0, 0.5228], ["O", "16b", 0.061, 0.3948, 0.5605], ["O", "16b", 0.1044, 0.0537, 0.2734], ["O", "16b", 0.1156, 0.2181, 0.2917], ["O", "16b", 0.1172, 0.3972, 0.0436], ["O", "16b", 0.1127, 0.3067, 0.1309]], "relaxed_in": "r²SCAN", "starting_structure": "a measured one from the Crystallography Open Database"}, "values": {"mean_charges_e": {"Na": 0.9, "H": 0.62, "Se": 2.97, "O": -1.2}, "charges_of_unlike_sites_e": {"O1": -1.31, "O2": -1.16, "O3": -1.18, "O4": -1.19, "O5": -1.26, "O6": -1.18}, "mean_basin_volumes_Å3": {"Na": 8.7, "H": 1.9, "Se": 8.2, "O": 17.5}}, "ground_state": {"method": "r²SCAN", "program": "our DFT code", "energy_above_hull_meV_per_atom": 0, "magnetic_order": "none"}, "run_times": {"this_property": ["Our DFT code, r²SCAN single point with Bader charges (46 atoms, 96 k-points): 36 s on 16 vCPUs (AMD EPYC)."]}}